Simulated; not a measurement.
{"formula": "TaPtAl", "space_group": "F-43m", "property": "electronic permittivity and Born charges", "method": {"name": "HSE06 perturbation theory, with the ions held, on the structure from r²SCAN", "program": "dft", "known_error": "In our tests of HSE06 on 19 crystals without moments, the electronic permittivity was typically 2% from the measured one, and at worst 35% too low."}, "notes": ["The indices and the reflectance, at normal incidence, hold well below the gap and above the vibrations, and the polarisability is by Clausius and Mossotti's relation.", "The structure's stability wasn't tested in HSE06.", "The values leave out spin–orbit coupling.", "The remaining notes are on the crystal's structure and ground state.", "In an intermetallic compound, boride, carbide or silicide of a transition metal, the gap in r²SCAN can be too wide as well as too narrow.", "With spin–orbit coupling a gap in r²SCAN is usually too narrow, so it needn't be nearer the real one than the gap without."], "caution": "Some of these results are doubtful; see the notes after them.", "structure": {"cell": {"a": 6.035}, "sites": [["Ta", "4a", 0, 0, 0], ["Pt", "4c", 0.25, 0.25, 0.25], ["Al", "4b", 0.5, 0.5, 0.5]], "relaxed_in": "r²SCAN", "starting_structure": "a calculated one from the Alexandria database"}, "values": {"electronic_permittivity": 17.6, "refractive_index": 4.19, "principal_refractive_indices": [4.19, 4.19, 4.19], "birefringence": 0.0, "reflectance_below_the_gap": 0.378, "electronic_polarisability_Å3_per_formula_unit": 11.1, "electronic_permittivity_tensor": [[17.6, 0, 0], [0, 17.6, 0], [0, 0, 17.6]], "born_charges_e": [{"site": "Ta", "mean": 4.14}, {"site": "Pt", "mean": -5.28}, {"site": "Al", "mean": 1.14}]}, "ground_state": {"method": "r²SCAN", "program": "dft", "energy_above_hull_meV_per_atom": 26, "magnetic_order": "none"}, "notes_on_the_results": {"notes": ["Where the gap without exact exchange is narrow or closed, as it is here, HSE06's electronic permittivity can be far off."]}, "run_times": {"this_property": ["HSE06 single point (3 atoms, 5×5×5 k-mesh): 6 s on 16 vCPUs (AMD EPYC).", "HSE06 DFPT permittivity and Born charges with their ground state (3 atoms, 5×5×5 k-mesh, 10×10×10 k-mesh for the field's response in a reduced basis, 12×12×12 k-mesh for the sum of the electric susceptibility, 3×3×3 k-mesh for the exact exchange in that response): 78 s on 16 vCPUs (AMD EPYC).", "Together these used 22 vCPU-minutes."]}}